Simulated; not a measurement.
{"formula": "Y4FeGa", "space_group": "P-1", "property": "orbital make-up of the electronic states", "method": {"name": "r²SCAN, with Löwdin's projections of the states", "program": "our DFT code", "known_error": "In our tests on 61 crystals, our DFT code and VASP agreed within 0.05 eV on a centre and 1 point on a share nine times in ten, but another choice of orbitals often changes a share by 10 to 60% of itself, and typically moves a centre by 0.1 eV, or by 0.3 for an early metal's d and 0.7 for a metal's p."}, "notes": ["Our DFT code projects the states on free atoms' orbitals, made orthogonal by Löwdin's method, and our own script averages over energy, so counts and shares are approximate.", "A shell's centre is the mean energy of the middle 80% of its filled states, over all its element's atoms, and its marks are the means around their 10% and 90% points. Its count includes its share of the bonds, so a formally empty shell has one too.", "Energies are from the Fermi level, and states are counted down to −12 eV, or −17 for Y 4d, Ga 4s and Ga 4p. A shell may have gaps between its marks, so its centre is a mean and needn't be a level. Weight in a distant band can pull a mark far out, and the centre too.", "Densities of states are of both spins, and are converged to about 5%, except beside narrow peaks and in dips. Those at the Fermi level are averaged over about 0.1 eV, so beside a steep edge they take in its tail.", "The rest of the states lies in shells that aren't named, such as most elements' outer s, or in no orbital, as between the atoms. Most metals' empty p shells aren't projected on, so their neighbours' counts and shares take in part of that weight.", "The d shell of Y is wide enough to take in part of the neighbours' states, so its weight in the filled states and at the Fermi level can be too high.", "The remaining notes are on the crystal's structure and ground state.", "r²SCAN puts the magnetic metals Cr, Fe and Co too low in energy beside many of their compounds, so one that has been made can seem unstable, most of all where that element is among its competing phases.", "r²SCAN can give a metal moments that are too large, or that the real one lacks, and can choose the wrong order."], "values": {"filled_shells": {"Y 4d": {"electrons_per_atom": 2.0, "centre_eV": -1.4, "lower_mark_eV": -3.6, "upper_mark_eV": -0.3}, "Fe 3d": {"electrons_per_atom": 6.8, "centre_eV": -2.35, "lower_mark_eV": -3.4, "upper_mark_eV": -0.7}, "Ga 4s": {"electrons_per_atom": 1.3, "centre_eV": -6.15, "lower_mark_eV": -6.7, "upper_mark_eV": -4.1}, "Ga 4p": {"electrons_per_atom": 2.6, "centre_eV": -1.56, "lower_mark_eV": -3.0, "upper_mark_eV": -0.5}}, "states_at_the_fermi_level_per_eV_per_atom": 0.67, "mean_states_per_eV_per_atom_in_ranges_from_the_fermi_level": {"−1.5 to 0 eV": 1.02, "−0.3 to 0 eV": 0.73, "0 to 0.3 eV": 0.69, "0 to 1.5 eV": 1.1}, "shares_at_the_fermi_level_percent": {"Y 4d": 65, "Fe 3d": 12, "Ga 4p": 9, "Ga 4s": 1, "the rest": 14}, "states_at_the_fermi_level_per_eV_per_atom_of_its_element": {"Y 4d": 0.65, "Fe 3d": 0.47, "Ga 4s": 0.021, "Ga 4p": 0.38}}, "structure": {"cell": {"a": 6.083, "b": 7.472, "c": 7.879, "alpha": 112.68, "beta": 101.65, "gamma": 96.79}, "sites": [["Y", "2i", 0.0254, 0.2698, 0.4358], ["Y", "2i", 0.0962, 0.2239, 0.8594], ["Y", "2i", 0.4077, 0.6138, 0.2798], ["Y", "2i", 0.4382, 0.0754, 0.2088], ["Fe", "2i", 0.2974, 0.9987, 0.4965], ["Ga", "2i", 0.2387, 0.638, 0.8851]], "relaxed_in": "r²SCAN", "starting_structure": "a calculated one from the Alexandria database"}, "ground_state": {"method": "r²SCAN", "program": "our DFT code", "energy_above_hull_meV_per_atom": 110, "magnetic_order": "antiferromagnetic"}, "notes_on_the_results": {"notes": ["Within 1.5 eV of the Fermi level the density of states, per eV and atom and averaged over about 0.1 eV, is highest (1.46) at −0.90 eV. It stays above half of that from −1.63 to −0.12 eV, which reaches beyond those 1.5 eV. Within 1.5 eV of the Fermi level it is lowest (0.67) at +0.05 eV.", "The remaining notes are on the crystal's structure and ground state.", "The crystal's relaxation began in space group C2/c with 12 atoms in the primitive cell, and didn't keep that symmetry."]}, "run_times": {"this_property": ["Our DFT code, r²SCAN single point with density of states (24 atoms, 90 k-points, 540-point k-mesh for the density of states, spin-polarised): 8.5 min on 16 vCPUs (AMD EPYC)."]}}